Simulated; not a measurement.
{"series": "A free film of a compound in the phase monoclinic (P2₁/c) with (-111) faces, 6 layers of cations thick, at its crystal's own lattice, bare, doped with 1 × (1 Sr for the host's cation and 1 O vacancy) in the cell", "what_changes": "the compound", "about": "These values are gathered from the members' own records, and the series may have further members that aren't given here. A pair of members is compared in the methods that have both. The methods disagree on it if two put it in opposite orders, each by more than any stated margin, and it's otherwise too close to tell if one is within that margin. Signs are counted likewise. A percentage is null where the mean size is within the margin. Agreement between methods doesn't show that they're right.", "quantities": [{"quantity": "the segregation energy from the middle to the top layer, in eV for each atom of the first-named dopant", "methods_and_checks": ["Single points, in VASP unless another code is named, on r²SCAN+rVV10 structures that the learned potential PET-MAD searched, at 0 K with static nuclei. One-shot HSE06 is HSE06's energy and levels on r²SCAN+rVV10's orbitals, without self-consistency. Each member is in the lowest form that was found to keep its phase and its dopants' depth, and their sites in those needn't be alike. r²SCAN+rVV10's segregation energies, against 4 estimated from annealed surfaces (Y in ZrO2 and Al2O3, Ca in MgO and Mg in Al2O3): 143% off on average (our mark is 50%), and 3 are too large in size; 4 of 4 have the right sign. This missed our marks. Their trends across dopants, and the solution energies, are unchecked. A search with twice the effort, from another seed, found a lower form, by over 0.05 eV a cell, in 3 of 35 of the dopants' depths that keep their phase. The largest gain was 1.05 eV a cell, or 70% of their mean solution energy."], "members": [{"member": "ZrO2", "note": "Its record lists doubts. With the dopants in the second layer, the O vacancy has ended at or partly at the top face, so the values there include its own segregation.", "r²SCAN+rVV10": -2.407, "r²SCAN": -2.346, "PBEsol": -2.308, "LDA": -2.428, "one-shot HSE06": -2.39}, {"member": "Hf0.5Zr0.5O2", "note": "Its record lists doubts. With the dopants in the second layer, the O vacancy has ended at or partly at the top face, so the values there include its own segregation.", "r²SCAN+rVV10": -2.581, "r²SCAN": -2.503, "PBEsol": -2.426, "LDA": -2.542, "one-shot HSE06": -2.491}], "agreement": {"margin": 0.03, "all methods": {"on_each_member's_sign": {"agree": 2, "disagree": 0}, "on_each_pair's_order": {"agree": 1, "disagree": 0}}, "r²SCAN against r²SCAN+rVV10": {"on_each_member's_sign": {"agree": 2, "disagree": 0}, "on_each_pair's_order": {"agree": 1, "disagree": 0}, "mean_difference": 0.0695, "mean_absolute_difference_as_percent_of_the_mean_size": 2.8, "mean_absolute_difference_in_changes_between_members_as_percent_of_their_mean_size": 9.8}, "PBEsol against r²SCAN+rVV10": {"on_each_member's_sign": {"agree": 2, "disagree": 0}, "on_each_pair's_order": {"agree": 1, "disagree": 0}, "mean_difference": 0.127, "mean_absolute_difference_as_percent_of_the_mean_size": 5.1, "mean_absolute_difference_in_changes_between_members_as_percent_of_their_mean_size": 32.2}, "LDA against r²SCAN+rVV10": {"on_each_member's_sign": {"agree": 2, "disagree": 0}, "on_each_pair's_order": {"agree": 1, "disagree": 0}, "mean_difference": 0.009, "mean_absolute_difference_as_percent_of_the_mean_size": 1.2, "mean_absolute_difference_in_changes_between_members_as_percent_of_their_mean_size": 34.5}, "one-shot HSE06 against r²SCAN+rVV10": {"on_each_member's_sign": {"agree": 2, "disagree": 0}, "on_each_pair's_order": {"agree": 1, "disagree": 0}, "mean_difference": 0.0535, "mean_absolute_difference_as_percent_of_the_mean_size": 2.1, "mean_absolute_difference_in_changes_between_members_as_percent_of_their_mean_size": 42.0}}}, {"quantity": "the segregation energy from the middle to the second layer, in eV for each atom of the first-named dopant", "methods_and_checks": ["Single points, in VASP unless another code is named, on r²SCAN+rVV10 structures that the learned potential PET-MAD searched, at 0 K with static nuclei. One-shot HSE06 is HSE06's energy and levels on r²SCAN+rVV10's orbitals, without self-consistency. Each member is in the lowest form that was found to keep its phase and its dopants' depth, and their sites in those needn't be alike. r²SCAN+rVV10's segregation energies, against 4 estimated from annealed surfaces (Y in ZrO2 and Al2O3, Ca in MgO and Mg in Al2O3): 143% off on average (our mark is 50%), and 3 are too large in size; 4 of 4 have the right sign. This missed our marks. Their trends across dopants, and the solution energies, are unchecked. A search with twice the effort, from another seed, found a lower form, by over 0.05 eV a cell, in 3 of 35 of the dopants' depths that keep their phase. The largest gain was 1.05 eV a cell, or 70% of their mean solution energy."], "members": [{"member": "ZrO2", "note": "Its record lists doubts. With the dopants in the second layer, the O vacancy has ended at or partly at the top face, so the values there include its own segregation.", "r²SCAN+rVV10": -0.793, "r²SCAN": -0.726, "PBEsol": -0.776, "LDA": -0.959, "one-shot HSE06": -0.756}, {"member": "Hf0.5Zr0.5O2", "note": "Its record lists doubts. With the dopants in the second layer, the O vacancy has ended at or partly at the top face, so the values there include its own segregation.", "r²SCAN+rVV10": -0.794, "r²SCAN": -0.71, "PBEsol": -0.75, "LDA": -0.926, "one-shot HSE06": -0.688}], "agreement": {"margin": 0.03, "all methods": {"on_each_member's_sign": {"agree": 2, "disagree": 0}, "on_each_pair's_order": {"agree": 0, "disagree": 0, "too_close_to_tell": 1}}, "r²SCAN against r²SCAN+rVV10": {"on_each_member's_sign": {"agree": 2, "disagree": 0}, "on_each_pair's_order": {"agree": 0, "disagree": 0, "too_close_to_tell": 1}, "mean_difference": 0.0755, "mean_absolute_difference_as_percent_of_the_mean_size": 9.5, "mean_absolute_difference_in_changes_between_members_as_percent_of_their_mean_size": null}, "PBEsol against r²SCAN+rVV10": {"on_each_member's_sign": {"agree": 2, "disagree": 0}, "on_each_pair's_order": {"agree": 0, "disagree": 0, "too_close_to_tell": 1}, "mean_difference": 0.0305, "mean_absolute_difference_as_percent_of_the_mean_size": 3.8, "mean_absolute_difference_in_changes_between_members_as_percent_of_their_mean_size": null}, "LDA against r²SCAN+rVV10": {"on_each_member's_sign": {"agree": 2, "disagree": 0}, "on_each_pair's_order": {"agree": 0, "disagree": 0, "too_close_to_tell": 1}, "mean_difference": -0.149, "mean_absolute_difference_as_percent_of_the_mean_size": 18.8, "mean_absolute_difference_in_changes_between_members_as_percent_of_their_mean_size": null}, "one-shot HSE06 against r²SCAN+rVV10": {"on_each_member's_sign": {"agree": 2, "disagree": 0}, "on_each_pair's_order": {"agree": 0, "disagree": 0, "too_close_to_tell": 1}, "mean_difference": 0.0715, "mean_absolute_difference_as_percent_of_the_mean_size": 9.0, "mean_absolute_difference_in_changes_between_members_as_percent_of_their_mean_size": null}}}, {"quantity": "the segregation energy from the second to the top layer, in eV for each atom of the first-named dopant", "methods_and_checks": ["Single points, in VASP unless another code is named, on r²SCAN+rVV10 structures that the learned potential PET-MAD searched, at 0 K with static nuclei. One-shot HSE06 is HSE06's energy and levels on r²SCAN+rVV10's orbitals, without self-consistency. Each member is in the lowest form that was found to keep its phase and its dopants' depth, and their sites in those needn't be alike. r²SCAN+rVV10's segregation energies, against 4 estimated from annealed surfaces (Y in ZrO2 and Al2O3, Ca in MgO and Mg in Al2O3): 143% off on average (our mark is 50%), and 3 are too large in size; 4 of 4 have the right sign. This missed our marks. Their trends across dopants, and the solution energies, are unchecked. A search with twice the effort, from another seed, found a lower form, by over 0.05 eV a cell, in 3 of 35 of the dopants' depths that keep their phase. The largest gain was 1.05 eV a cell, or 70% of their mean solution energy."], "members": [{"member": "ZrO2", "note": "Its record lists doubts. With the dopants in the second layer, the O vacancy has ended at or partly at the top face, so the values there include its own segregation.", "r²SCAN+rVV10": -1.614, "r²SCAN": -1.619, "PBEsol": -1.531, "LDA": -1.469, "one-shot HSE06": -1.633}, {"member": "Hf0.5Zr0.5O2", "note": "Its record lists doubts. With the dopants in the second layer, the O vacancy has ended at or partly at the top face, so the values there include its own segregation.", "r²SCAN+rVV10": -1.786, "r²SCAN": -1.792, "PBEsol": -1.675, "LDA": -1.616, "one-shot HSE06": -1.803}], "agreement": {"margin": 0.03, "all methods": {"on_each_member's_sign": {"agree": 2, "disagree": 0}, "on_each_pair's_order": {"agree": 1, "disagree": 0}}, "r²SCAN against r²SCAN+rVV10": {"on_each_member's_sign": {"agree": 2, "disagree": 0}, "on_each_pair's_order": {"agree": 1, "disagree": 0}, "mean_difference": -0.0055, "mean_absolute_difference_as_percent_of_the_mean_size": 0.3, "mean_absolute_difference_in_changes_between_members_as_percent_of_their_mean_size": 0.6}, "PBEsol against r²SCAN+rVV10": {"on_each_member's_sign": {"agree": 2, "disagree": 0}, "on_each_pair's_order": {"agree": 1, "disagree": 0}, "mean_difference": 0.097, "mean_absolute_difference_as_percent_of_the_mean_size": 5.7, "mean_absolute_difference_in_changes_between_members_as_percent_of_their_mean_size": 16.3}, "LDA against r²SCAN+rVV10": {"on_each_member's_sign": {"agree": 2, "disagree": 0}, "on_each_pair's_order": {"agree": 1, "disagree": 0}, "mean_difference": 0.157, "mean_absolute_difference_as_percent_of_the_mean_size": 9.3, "mean_absolute_difference_in_changes_between_members_as_percent_of_their_mean_size": 14.5}, "one-shot HSE06 against r²SCAN+rVV10": {"on_each_member's_sign": {"agree": 2, "disagree": 0}, "on_each_pair's_order": {"agree": 1, "disagree": 0}, "mean_difference": -0.018, "mean_absolute_difference_as_percent_of_the_mean_size": 1.1, "mean_absolute_difference_in_changes_between_members_as_percent_of_their_mean_size": 1.2}}}, {"quantity": "the solution energy in the middle, against the dopants' and the host's own compounds, in eV for each atom of the first-named dopant", "methods_and_checks": ["Single points, in VASP unless another code is named, on r²SCAN+rVV10 structures that the learned potential PET-MAD searched, at 0 K with static nuclei. One-shot HSE06 is HSE06's energy and levels on r²SCAN+rVV10's orbitals, without self-consistency. Each member is in the lowest form that was found to keep its phase and its dopants' depth, and their sites in those needn't be alike. r²SCAN+rVV10's segregation energies, against 4 estimated from annealed surfaces (Y in ZrO2 and Al2O3, Ca in MgO and Mg in Al2O3): 143% off on average (our mark is 50%), and 3 are too large in size; 4 of 4 have the right sign. This missed our marks. Their trends across dopants, and the solution energies, are unchecked. A search with twice the effort, from another seed, found a lower form, by over 0.05 eV a cell, in 3 of 35 of the dopants' depths that keep their phase. The largest gain was 1.05 eV a cell, or 70% of their mean solution energy."], "members": [{"member": "ZrO2", "note": "Its record lists doubts. With the dopants in the second layer, the O vacancy has ended at or partly at the top face, so the values there include its own segregation.", "r²SCAN+rVV10": 1.532, "r²SCAN": 1.479, "PBEsol": 1.41, "LDA": 1.47, "one-shot HSE06": 1.453}, {"member": "Hf0.5Zr0.5O2", "note": "Its record lists doubts. With the dopants in the second layer, the O vacancy has ended at or partly at the top face, so the values there include its own segregation.", "r²SCAN+rVV10": 1.673, "r²SCAN": 1.611, "PBEsol": 1.527, "LDA": 1.577, "one-shot HSE06": 1.555}], "agreement": {"margin": 0.03, "all methods": {"on_each_member's_sign": {"agree": 2, "disagree": 0}, "on_each_pair's_order": {"agree": 1, "disagree": 0}}, "r²SCAN against r²SCAN+rVV10": {"on_each_member's_sign": {"agree": 2, "disagree": 0}, "on_each_pair's_order": {"agree": 1, "disagree": 0}, "mean_difference": -0.0575, "mean_absolute_difference_as_percent_of_the_mean_size": 3.6, "mean_absolute_difference_in_changes_between_members_as_percent_of_their_mean_size": 6.4}, "PBEsol against r²SCAN+rVV10": {"on_each_member's_sign": {"agree": 2, "disagree": 0}, "on_each_pair's_order": {"agree": 1, "disagree": 0}, "mean_difference": -0.134, "mean_absolute_difference_as_percent_of_the_mean_size": 8.4, "mean_absolute_difference_in_changes_between_members_as_percent_of_their_mean_size": 17.0}, "LDA against r²SCAN+rVV10": {"on_each_member's_sign": {"agree": 2, "disagree": 0}, "on_each_pair's_order": {"agree": 1, "disagree": 0}, "mean_difference": -0.079, "mean_absolute_difference_as_percent_of_the_mean_size": 4.9, "mean_absolute_difference_in_changes_between_members_as_percent_of_their_mean_size": 24.1}, "one-shot HSE06 against r²SCAN+rVV10": {"on_each_member's_sign": {"agree": 2, "disagree": 0}, "on_each_pair's_order": {"agree": 1, "disagree": 0}, "mean_difference": -0.0985, "mean_absolute_difference_as_percent_of_the_mean_size": 6.1, "mean_absolute_difference_in_changes_between_members_as_percent_of_their_mean_size": 27.7}}}, {"quantity": "the solution energy in the top layer, against the dopants' and the host's own compounds, in eV for each atom of the first-named dopant", "methods_and_checks": ["Single points, in VASP unless another code is named, on r²SCAN+rVV10 structures that the learned potential PET-MAD searched, at 0 K with static nuclei. One-shot HSE06 is HSE06's energy and levels on r²SCAN+rVV10's orbitals, without self-consistency. Each member is in the lowest form that was found to keep its phase and its dopants' depth, and their sites in those needn't be alike. r²SCAN+rVV10's segregation energies, against 4 estimated from annealed surfaces (Y in ZrO2 and Al2O3, Ca in MgO and Mg in Al2O3): 143% off on average (our mark is 50%), and 3 are too large in size; 4 of 4 have the right sign. This missed our marks. Their trends across dopants, and the solution energies, are unchecked. A search with twice the effort, from another seed, found a lower form, by over 0.05 eV a cell, in 3 of 35 of the dopants' depths that keep their phase. The largest gain was 1.05 eV a cell, or 70% of their mean solution energy."], "members": [{"member": "ZrO2", "note": "Its record lists doubts. With the dopants in the second layer, the O vacancy has ended at or partly at the top face, so the values there include its own segregation.", "r²SCAN+rVV10": -0.874, "r²SCAN": -0.867, "PBEsol": -0.898, "LDA": -0.959, "one-shot HSE06": -0.937}, {"member": "Hf0.5Zr0.5O2", "note": "Its record lists doubts. With the dopants in the second layer, the O vacancy has ended at or partly at the top face, so the values there include its own segregation.", "r²SCAN+rVV10": -0.908, "r²SCAN": -0.892, "PBEsol": -0.899, "LDA": -0.965, "one-shot HSE06": -0.935}], "agreement": {"margin": 0.03, "all methods": {"on_each_member's_sign": {"agree": 2, "disagree": 0}, "on_each_pair's_order": {"agree": 0, "disagree": 0, "too_close_to_tell": 1}}, "r²SCAN against r²SCAN+rVV10": {"on_each_member's_sign": {"agree": 2, "disagree": 0}, "on_each_pair's_order": {"agree": 0, "disagree": 0, "too_close_to_tell": 1}, "mean_difference": 0.0115, "mean_absolute_difference_as_percent_of_the_mean_size": 1.3, "mean_absolute_difference_in_changes_between_members_as_percent_of_their_mean_size": 26.5}, "PBEsol against r²SCAN+rVV10": {"on_each_member's_sign": {"agree": 2, "disagree": 0}, "on_each_pair's_order": {"agree": 0, "disagree": 0, "too_close_to_tell": 1}, "mean_difference": -0.0075, "mean_absolute_difference_as_percent_of_the_mean_size": 1.9, "mean_absolute_difference_in_changes_between_members_as_percent_of_their_mean_size": 97.1}, "LDA against r²SCAN+rVV10": {"on_each_member's_sign": {"agree": 2, "disagree": 0}, "on_each_pair's_order": {"agree": 0, "disagree": 0, "too_close_to_tell": 1}, "mean_difference": -0.071, "mean_absolute_difference_as_percent_of_the_mean_size": 8.0, "mean_absolute_difference_in_changes_between_members_as_percent_of_their_mean_size": 82.4}, "one-shot HSE06 against r²SCAN+rVV10": {"on_each_member's_sign": {"agree": 2, "disagree": 0}, "on_each_pair's_order": {"agree": 0, "disagree": 0, "too_close_to_tell": 1}, "mean_difference": -0.045, "mean_absolute_difference_as_percent_of_the_mean_size": 5.1, "mean_absolute_difference_in_changes_between_members_as_percent_of_their_mean_size": 105.9}}}, {"quantity": "the change in the top's vacuum level over the bottom's, with the dopants in the top layer, in eV", "methods_and_checks": ["Single points, in VASP unless another code is named, on r²SCAN+rVV10 structures that the learned potential PET-MAD searched, at 0 K with static nuclei. One-shot HSE06 is HSE06's energy and levels on r²SCAN+rVV10's orbitals, without self-consistency. Each member is in the lowest form that was found to keep its phase and its dopants' depth, and their sites in those needn't be alike. It hasn't been checked against measurements. A search with twice the effort, from another seed, found a lower form, by over 0.05 eV a cell, in 3 of 35 of the dopants' depths that keep their phase. The largest gain was 1.05 eV a cell, or 70% of their mean solution energy. A doped film often has several nearly tied forms, and which is lowest can change the vacuum's step by 1 eV, or as much as its whole size."], "members": [{"member": "ZrO2", "note": "Its record lists doubts. With the dopants in the second layer, the O vacancy has ended at or partly at the top face, so the values there include its own segregation.", "r²SCAN+rVV10": -1.25, "r²SCAN": -1.25, "PBEsol": -1.22, "LDA": -1.22}, {"member": "Hf0.5Zr0.5O2", "note": "Its record lists doubts. With the dopants in the second layer, the O vacancy has ended at or partly at the top face, so the values there include its own segregation.", "r²SCAN+rVV10": -1.29, "r²SCAN": -1.29, "PBEsol": -1.25, "LDA": -1.26}], "agreement": {"margin": 0.05, "all methods": {"on_each_member's_sign": {"agree": 2, "disagree": 0}, "on_each_pair's_order": {"agree": 0, "disagree": 0, "too_close_to_tell": 1}}, "r²SCAN against r²SCAN+rVV10": {"on_each_member's_sign": {"agree": 2, "disagree": 0}, "on_each_pair's_order": {"agree": 0, "disagree": 0, "too_close_to_tell": 1}, "mean_difference": 0.0, "mean_absolute_difference_as_percent_of_the_mean_size": 0.0, "mean_absolute_difference_in_changes_between_members_as_percent_of_their_mean_size": null}, "PBEsol against r²SCAN+rVV10": {"on_each_member's_sign": {"agree": 2, "disagree": 0}, "on_each_pair's_order": {"agree": 0, "disagree": 0, "too_close_to_tell": 1}, "mean_difference": 0.035, "mean_absolute_difference_as_percent_of_the_mean_size": 2.8, "mean_absolute_difference_in_changes_between_members_as_percent_of_their_mean_size": null}, "LDA against r²SCAN+rVV10": {"on_each_member's_sign": {"agree": 2, "disagree": 0}, "on_each_pair's_order": {"agree": 0, "disagree": 0, "too_close_to_tell": 1}, "mean_difference": 0.03, "mean_absolute_difference_as_percent_of_the_mean_size": 2.4, "mean_absolute_difference_in_changes_between_members_as_percent_of_their_mean_size": null}}}]}